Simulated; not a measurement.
{"formula": "Sr2CaMoO6", "space_group": "P2_1/c", "property": "point defect", "of": {"defect": "F on O's site", "site": ["O", "4e", 0.3644, 0.2322, 0.0475]}, "method": {"name": "r²SCAN supercell at one k-point, searched from several starting structures in PBEsol, corrected for its size, and set against HSE06's band edges", "program": "VASP 6.6.1, with our DFT code for the band edges and the permittivity, and pydefect 0.10.1 for the correction", "known_error": "Twenty donors' levels were 0.15 eV from measured ones on average, but the seven deeper than 0.1 eV were 0.4 off and the worst 1.4; formation energies were 0.5 eV off for Schottky and Frenkel pairs, nearly all in halides, and a like calculation of neutral oxygen vacancies was 0.8 eV off."}, "notes": ["Charges from +1 to −1 were calculated, in a supercell of 80 atoms whose images lie 11.5 Å apart. There, at one mean-value k-point, away from Γ, VASP relaxed twelve defect structures with PBEsol, and then, with r²SCAN, the best at each charge that the defect held. A relaxation stops, often at its first step in the second functional, once it is predicted to gain under 4 meV more in the first or 8 meV in the second, and that gain is counted. One that runs out of steps may have up to 50 meV left. The size correction (after Kumagai and Oba) uses a static permittivity of 21 to 25 by axis. Of three sites it is on the one that is lowest at a charge of +1, by 0.01 and 0.08 eV in PBEsol. Its other charges were started only there, and on another site its levels may differ.", "Only the nearest neighbours are listed, so longer bonds may be left out. In such a compound of Mo, HSE06's gap may be too wide as well as too narrow, and the levels' depths err with it. The edges' error also passes into the formation energies of charged states, and of those with a shallow or localised carrier.", "The remaining notes are on the crystal's structure and ground state.", "The gap in r²SCAN is typically 20 to 30% too narrow, by our tests."], "caution": "Some of these results are doubtful; see the notes after them.", "values": {"host_band_gap_eV": 3.78, "stable_charges": [1, 0], "further_charges_may_be_stable": true, "transition_levels": [{"charges": "+1/0", "above_valence_band_eV": 3.04, "below_conduction_band_eV": 0.74, "kind": "electron localised at the defect"}], "formation_energy_with_fermi_level_at_valence_band_top_eV": {"+1": -3.03, "0": 0.01}, "formation_energy_with_fermi_level_in_mid_gap_eV": -1.14, "growth_for_these_energies": {"favours_the_defect": "most", "chemical_potentials_from_elements_at_0_K_eV": {"F": -4.96, "O": -3.45}, "in_equilibrium_with": ["solid CaO from the Materials Project", "solid SrF₂ from the Materials Project", "solid SrMoO₃ from the Materials Project"]}, "unpaired_electrons": {"+1": 0, "0": 1}, "capture_of_a_carrier": {"charge_before": 0, "captures": "hole", "zero_phonon_line_eV": 3.04, "relaxation_energy_eV": 0.89, "mean_phonon_energy_meV": 79, "huang_rhys_factor": 11.3, "classical_barrier_to_nonradiative_capture_eV": 1.3, "emission_peak_if_radiative_eV": 2.15, "emission_width_at_300_K_eV": 0.65}}, "structure": {"cell": {"a": 5.749, "b": 5.871, "c": 9.979, "beta": 124.98}, "sites": [["Sr", "4e", 0.2583, 0.044, 0.7486], ["Ca", "2a", 0, 0, 0], ["Mo", "2d", 0.5, 0, 0.5], ["O", "4e", 0.191, 0.0268, 0.2733], ["O", "4e", 0.2714, 0.687, 0.04], ["O", "4e", 0.3644, 0.2322, 0.0475]], "relaxed_in": "r²SCAN", "starting_structure": "a measured one from the Crystallography Open Database"}, "ground_state": {"method": "r²SCAN", "program": "our DFT code", "energy_above_hull_meV_per_atom": 0, "magnetic_order": "none"}, "notes_on_the_results": {"notes": ["Aligned by the mean electrostatic potential, HSE06's valence-band top lies 0.74 eV below r²SCAN's, and its conduction-band bottom 0.27 eV above r²SCAN's, whose gap is 2.78 eV with the supercell's settings. Unless it is said below, a deep level stays put while those edges move, so its depth changes by that edge's shift.", "At the level (+1/0) the electron is localised on a single Mo (one with 1 F and 5 O neighbours). Its energy is taken from the orbital that it fills, in the distorted cell with that orbital empty, since r²SCAN would spread it out, and moves with the conduction-band bottom from r²SCAN to HSE06. It isn't known whether the defect can turn negative, since no starting structure put a second electron into the first one's distortion.", "At a charge of +1, it has 1 Ca at 2.27 Å, 1 Mo at 2.31 Å, 2 Sr at 2.50 to 2.81 Å and 4 O at 2.73 to 2.76 Å, where O had 1 Mo at 1.93 Å, 1 Ca at 2.31 Å, 2 Sr at 2.53 to 2.74 Å and 4 O at 2.72 Å. At a charge of 0 the defect has the localised electron. 71% of its orbital is on one Mo. The Mo's 5 bonds to O, of 1.79 to 1.89 Å, lengthen by between 0.00 and 0.07 Å, and its bond to F, of 2.31 Å, lengthens by 0.04 Å.", "At a charge of 0 the defect can capture a hole from the valence-band top, which frees 3.04 eV. The atoms then move, by 2.1 amu^½ Å in mass-weighted distance, and give 0.89 eV to phonons, so the emission peaks at 2.15 eV. Of that relaxation, 0.34 eV is the correction for the cell's size, mostly for the ions' polarisation beyond it. The motion and its forces are only those within the cell. By the forces that set off that motion, the phonons' mean energy is 79 meV, and so the Huang–Rhys factor is 11. That makes the band 0.62 eV wide at half its height in the cold, and 0.65 eV at 300 K. The two states' parabolas cross 1.3 eV up, which is the classical barrier to capture without light. Any error in HSE06's gap passes into these energies. Stiff modes rule the phonons' mean energy, so the Huang–Rhys factor is a lower bound. The hole is taken from its band's edge, though by this method it first traps itself in this crystal, by 0.89 eV, which would lower the zero-phonon line by as much. In our tests in GaN, this method's emission peaks were 0.15 to 0.9 eV too low.", "At a charge of −1 the extra electrons spread widely from each of the search's usual starting structures that settled in PBEsol, whose conduction band lies too low. So four distorted starting structures were relaxed again at a k-point where that band lies 0.11 eV higher. None gave a settled structure with those electrons localised in the gap. A DX centre isn't ruled out.", "By this method an electron also traps itself in the perfect crystal, by 0.35 eV, so no more than the rest of its depth binds it to the defect.", "F₂ and O₂ are taken as no richer than at 1000 K and 1 bar, and all else is at 0 K. With the Fermi level less than 3.03 eV above the valence-band top its energy is below zero, so it would form until it had pushed the Fermi level back. The supercell's shape and volume were held, and the strain around this F reaches its images, so the formation energies may be too high or too low."]}, "run_times": {"this_property": ["Our DFT code, r²SCAN single point (20 atoms, 36 k-points): 19 s on 4 vCPUs (AMD EPYC).", "Our DFT code, HSE06 single point with band energies (20 atoms, 36 k-points, bands at 6 k-points): 3.0 min on 16 vCPUs (AMD EPYC).", "Our DFT code, r²SCAN single point with band energies (20 atoms, 64 k-points, bands at 4 k-points): 29 s on 4 vCPUs (AMD EPYC).", "Our DFT code, r²SCAN DFPT Γ-point phonons, permittivity and Born charges with their ground state (20 atoms, 60 k-points, further k-points of its own for the field's response): 63 s on 16 vCPUs (AMD EPYC).", "pydefect, finite-size charge corrections, 14 runs: 2 to 3 s each on 4 vCPUs, summing to 33 s.", "Its runs, timed or not, include those on the perfect crystal, and any on an element, but not those behind its hull of competing phases."]}}